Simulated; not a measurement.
{"formula": "V3W3Cr2", "space_group": "Immm", "property": "electric field gradients and quadrupole couplings", "method": {"name": "r²SCAN", "program": "dft", "known_error": "In our tests on 74 crystals, none a known magnet or with a U, 83 quadrupole couplings lay typically 10% from the measured ones, but small ones can be far off, and in four salts with nearly degenerate d orbitals Fe's Mössbauer splittings were mostly 1.6 to 3 times too large."}, "notes": ["The gradients are for atoms at rest. Vzz is the tensor's principal value of largest size. A coupling is the size of eQVzz/h, for the isotope's tabulated quadrupole moment Q (Stone, IAEA, INDC(NDS)-0833, 2021). A site's number counts its element's sites in the structure's order.", "Spin–orbit coupling is left out, which can move the gradients at and beside W. In our tests it moved some heavy elements' by next to nothing, and Bi's in Bi₂Se₃ by over half.", "We haven't compared a gradient at W1 and W2 with measurement, so the known error doesn't cover it.", "The gradients are those of the magnetic state, whose order, uneven filling of the orbitals or slight distortion can give a site a gradient or an asymmetry that the structure's symmetry forbids. Where it makes a site's atoms differ, the largest is given. An NQR line leaves out the hyperfine field of that order, which would split it.", "The remaining notes are on the crystal's structure and ground state.", "r²SCAN puts the magnetic metals Cr, Fe and Co too low in energy beside many of their compounds, so one that has been made can seem unstable, most of all where that element is among its competing phases."], "caution": "Some of these results are doubtful; see the notes after them.", "structure": {"cell": {"a": 4.242, "b": 4.297, "c": 12.145}, "sites": [["V", "2a", 0, 0, 0], ["V", "4j", 0.5, 0, 0.3718], ["W", "2c", 0.5, 0.5, 0], ["W", "4j", 0.5, 0, 0.1299], ["Cr", "4i", 0, 0, 0.2491]], "relaxed_in": "r²SCAN", "starting_structure": "a calculated one from the Alexandria database"}, "values": {"sites": {"V1": {"Vzz_1e21_V_per_m2": -1.24, "asymmetry": 0.14, "Vzz_axis": "along a", "isotope": "51V", "quadrupole_coupling_size_MHz": 1.56, "highest_NQR_line_MHz": 0.335}, "V2": {"Vzz_1e21_V_per_m2": 0.44, "asymmetry": 0.53, "Vzz_axis": "along b", "isotope": "51V", "quadrupole_coupling_size_MHz": 0.554, "highest_NQR_line_MHz": 0.115}, "W1": {"Vzz_1e21_V_per_m2": -8.25, "asymmetry": 0.0}, "W2": {"Vzz_1e21_V_per_m2": -4.21, "asymmetry": 0.23}, "Cr": {"Vzz_1e21_V_per_m2": -0.93, "asymmetry": 0.0, "isotope": "53Cr", "quadrupole_coupling_size_MHz": 3.38, "highest_NQR_line_MHz": 1.69}}}, "ground_state": {"method": "r²SCAN", "program": "dft", "energy_above_hull_meV_per_atom": 65, "magnetic_order": "antiferromagnetic", "kind_of_order_is_decided_in_this_method": false}, "notes_on_the_results": {"notes": ["By Löwdin's projections, V1's d orbitals hold 3.95 electrons, and dxy + dx²−y² − (dxz + dyz)/2 − dz² is −0.02, with z along the axis of Vzz; V2's d orbitals hold 3.90 electrons, and dxy + dx²−y² − (dxz + dyz)/2 − dz² is +0.01, with z along the axis of Vzz. These counts move charge from anions to cations, so they compare only between sites with like neighbours, and to about 0.03 electron. A positive imbalance makes Vzz more positive, but uneven p orbitals, which aren't counted, often outweigh it.", "At W1, W2 and Cr, a coarser mesh of k-points may change the gradient by up to a quarter, or by 0.04 × 10²¹ V/m² where it is small.", "The remaining notes are on the crystal's structure and ground state.", "The magnetic order is undecided, since the lowest states are too close to rank with confidence. DFT often gives a metal weak moments that the real one lacks, so this one's may not be real."]}, "run_times": {"this_property": ["r²SCAN single point with electric field gradients, 2 runs (16 atoms, spin-polarised): 74 s (384 k-points) and 1.8 min (864 k-points) on 16 vCPUs (AMD EPYC).", "r²SCAN single point (16 atoms, 384 k-points, spin-polarised): 65 s on 16 vCPUs (AMD EPYC).", "Together these used 66 vCPU-minutes."]}}